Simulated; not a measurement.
{"formula": "Li3CuO3", "space_group": "P4_2/mnm", "property": "relaxed structure and formation energy", "method": {"name": "r²SCAN", "program": "dft", "known_error": "On oxides and halides in our tests, it missed measured formation enthalpies by 0.07 eV per atom and volumes by 1% on average. Its competing phases and elements may have used one too. Put on one zero, their energies agreed within 0.13 meV per atom in nine of ten, but about one magnetic run in fifty ended in another state."}, "notes": ["A learned potential took the relaxation's first steps, and DFT finished it. No distortion of lower symmetry was looked for, except any that an order of spins or orbitals brings, so the crystal may be unstable against one.", "The hull is built from a list of measured and predicted phases of these elements, in the same method. Most of those were relaxed by a learned potential and then loosely by DFT, which in a few left the potential's cell as it was.", "In our tests the cohesive energies of 22 transition metals missed by 0.4 eV per atom on average, and a compound carries its elements' errors in proportion.", "A label such as Li1 counts that element's sites, in the structure's order.", "The formation energy is relative to bcc Li, fcc Cu and O₂ molecules.", "Our list of phases has no other structure of this formula, so none was compared.", "In our tests on oxides and fluorides of Cu or Ag that is beyond divalent, the gap in r²SCAN was typically 45 to 65% narrower than HSE06's, which may itself be too wide."], "structure": {"cell": {"a": 8.658, "c": 3.563}, "sites": [["Li", "4f", 0.167, 0.167, 0], ["Li", "8i", 0.1404, 0.603, 0], ["Cu", "4f", 0.3867, 0.3867, 0], ["O", "4g", 0.3985, 0.6015, 0], ["O", "8i", 0.1776, 0.3877, 0]], "relaxed_in": "r²SCAN", "before_relaxation": {"source": "a calculated one from the Materials Project", "space_group": "P4_2/mnm", "cell": {"a": 8.639, "c": 3.556}, "sites": [["Li", "4f", 0.1659, 0.1659, 0], ["Li", "8i", 0.1411, 0.6029, 0], ["Cu", "4f", 0.3862, 0.3862, 0], ["O", "4g", 0.3981, 0.6019, 0], ["O", "8i", 0.1764, 0.3871, 0]]}}, "values": {"formation_energy_eV_per_atom": -1.626, "energy_above_hull_meV_per_atom": 0, "cohesive_energy_eV_per_atom": 4.08, "band_gap_eV": 1.59, "gap_is_direct": false, "least_direct_gap_eV": 1.67, "density_g_per_cm3": 3.29, "volume_Å3_per_atom": 9.54, "magnetic_order": "none", "dimensions_of_bonding": 3, "is_polar": false, "nearest_neighbours_Å": {"Cu–O": 1.81, "Li–O": 1.89}, "neighbours": {"Li1": "4 O (2 at 1.91 and 2 at 1.95 Å) [LiO₄, with angles of 85, 108 and 132°]", "Li2": "4 O (1 at 1.89, 2 at 1.91 and 1 at 2.23 Å) [LiO₄, with angles of 80, 97, 111 and 138°; 1 more O at 2.75 Å]", "Cu": "4 O (2 at 1.81 and 2 at 1.86 Å) [CuO₄ square, angles 84 to 93°]", "O1": "2 Cu at 1.86 Å and 4 Li (2 at 1.95 and 2 at 2.23 Å)", "O2": "1 Cu at 1.81 Å and 4 Li (1 at 1.89 and 3 at 1.91 Å)"}, "shortest_distances_of_other_pairs_Å": {"Li–Li": 2.5, "Li–Cu": 2.69, "Cu–Cu": 2.77}, "lowest_mixture_of_other_formulas": [{"formula": "LiCuO2", "space_group": "P2_1/c", "share_of_atoms": 0.571, "formation_energy_eV_per_atom": -1.28, "structure_is_from": "OQMD"}, {"formula": "Li2O", "space_group": "Fm-3m", "share_of_atoms": 0.429, "formation_energy_eV_per_atom": -1.982, "structure_is_from": "the Materials Project"}], "energy_above_that_mixture_meV_per_atom": -44}, "measured": ["Measured on Li3CuO3 (phase not stated): band gap 0.88 eV (298 K, n-type).", "Measured: density 3.17 g/cm³ (Li3AuO3 type, powder)."], "notes_on_the_results": {"notes": ["Through its 4 O, Li1 shares edges with 4 Li and 1 Cu, and corners with 4 Li (Li–O–Li 132 to 167°) and 4 Cu. Through its 4 O, Li2 shares edges with 2 Li and 1 Cu, and corners with 8 Li (Li–O–Li 89 to 167°) and 3 Cu. Through its 4 O, Cu shares edges with 3 Li and 1 Cu, and corners with 10 Li.", "The relaxed crystal is itself among the listed phases, one from the Materials Project, and the Materials Project or the COD lists a sample in its space group.", "No moments survive from a start with parallel spins.", "The band gap is indirect, from a point near k = (0.42, 0.08, 0) to A. The least direct gap lies at A. Here k is in the reciprocal axes of the conventional cell."]}, "run_times": {"relaxation_and_ground_state": ["r²SCAN single point, 2 runs (28 atoms): 15 s (32 k-points, spin-polarised) and 21 s (126 k-points) on 4 vCPUs (AMD EPYC).", "r²SCAN relaxation (28 atoms, 32 k-points, 6 steps): 20 s on 4 vCPUs (AMD EPYC).", "r²SCAN single point with band energies (28 atoms, 32 k-points, bands at 34 k-points): 7 s on 16 vCPUs (AMD EPYC).", "r²SCAN single point with band energies, 2 runs (28 atoms, 32 k-points): 13 s (bands at 8 k-points) and 15 s (bands at 13 k-points) on 4 vCPUs (AMD EPYC).", "Together these used 7.5 vCPU-minutes."]}}